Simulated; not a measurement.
{"material": "amorphous SiO₂/largely crystalline HfO₂ with an oxide layer of Rb, at 10.9×10¹⁴ cations/cm²", "family": "thinner and thicker dipole layers between amorphous silica and largely crystalline hafnia", "design": {"dopant": "Rb", "codopant": null, "share": 50, "cations": 12}, "added_cations_1e14_per_cm2": {"Rb": 10.88}, "method": "Learned potentials made this structure. NEP89 quenched the two films, and PET-MAD relaxed them, and then, with every mass set to 25 u, melted the middle of the stack at 5000 K, held it at 3200 K for 4.5 ps, cooled it to 1400 K in 9 ps and then to 100 K, and relaxed it. r²SCAN at 500 eV (PAW, Γ point, dipole correction) then relaxed it for up to 12 steps, towards 0.12 eV/Å. Atoms tagged 0 stayed where the potentials put them, and those tagged 2 moved as one body. The undoped stacks' and crystalline oxides' values were calculated beforehand in the DFT code, with the same PAW files. A threshold shift is the vacuum step of a blank, which is the same stack with a layer of HfO₂, less this stack's. The blank's layer has as many cations as this one. What HSE06 adds to the blank is taken from a blank with eight. No cell was tested for whether bonds still join the silica to the hafnia.", "check_against_measurements": "At this dose the method failed its check. With La, Al and Y, mean shifts from the blank were 0.37 V off, where predicting no shift gives 0.29, though the three came out in the measured order. From the stack with no layer, which wasn't the check's zero, they were 0.20 V off. The measured values were interpolated or scaled from other doses, and the other elements and quantities are unchecked at this one. No measured shift was compared for Rb.", "limits": "There is no silicon channel, gate metal or fixed charge, and the layer was put at the interface by hand. The potentials have no explicit long-range electrostatics. PET-MAD's energies favour large dipoles more than r²SCAN's do, so it probably exaggerates differences between layers. The slab's free faces can set its gap. The melt's height is fixed by an assumed volume for each oxide, which the added thickness mostly repeats.", "note": "This is one small glass. Its step scatters from glass to glass by 0.6 to 1.2 V, depending on the layer, so only the mean of many is a prediction. A state's shares are as the DFT code divides it among the atoms, and another division would give other shares.", "zero_of_the_shifts": "The blank only adds HfO₂ to HfO₂, which should shift nothing, yet its vacuum step lies 0.41 ± 0.05 V from that of the stack with no layer, for an unknown cause. So the zero of these shifts is unsure by about that much, and those from the blank were mostly more negative than the measured ones.", "threshold_shift_of_all_cells_V": {"mean": -2.973, "standard_error": 0.124, "cells": 98, "mean_from_the_stack_with_no_layer": -2.576}, "r2SCAN": {"vacuum_step_hafnia_less_silica_eV": 2.192, "slab_gap_eV": 1.838, "highest_filled_state_shares": {"Si": 0.0, "O": 0.92, "Hf": 0.04, "Rb": 0.04}, "lowest_empty_state_shares": {"Si": 0.15, "O": 0.58, "Hf": 0.0, "Rb": 0.27}, "threshold_shift_V": -4.753, "largest_force_left_eV_per_angstrom": 0.115, "dopants": {"Rb": {"effective_coordination_number": 4.24, "oxygen_bond_angstrom": 2.823, "share_of_its_oxygens_on_Si": 0.6, "share_of_its_oxygens_on_Hf": 0.43}}, "Si_O_Si_bridges": 44, "oxygens_on_one_Si": 8, "O_O_bonds": 0}, "structure_from_the_learned_potentials": {"cell_angstrom": [10.5, 10.5, 31.0], "elements": "Si O O O O O Si Si Si O O Si O O O O Si O Si O O Si Si O O O Si O O Si O O Si Si O Si O Si O O Si Si Si O O O O O Si O O O O O O O O O Si O O O Si O Si O Si O O O Si O Hf Hf Hf O O O O O O O O O O O O Hf Hf Hf O O Hf Hf Hf O Hf Hf O Hf Hf O O O O O Hf O O O Hf Hf O Hf O O O Hf O Hf O O O O O O O O Hf O O O O O O Hf Hf Hf O Hf O O O O Rb Rb Rb Rb Rb Rb O Rb O O O O O Rb Rb Rb Rb Rb", "tags": "111000101110100101011000000101000111100011001001010100101011011010010101222211222112211111121122212121211122111121112212211112222212212122211122111111111111111111", "positions_angstrom": [[9.445, 6.032, 11.266], [8.971, 5.07, 10.012], [5.002, 9.626, 10.298], [1.648, 9.165, 5.757], [3.771, 7.743, 5.379], [7.476, 1.032, 6.02], [4.039, 3.554, 12.223], [8.667, 5.42, 8.433], [8.657, 6.742, 14.142], [4.037, 8.499, 12.534], [5.532, 3.751, 11.356], [5.131, 8.196, 6.166], [4.172, 3.42, 13.769], [7.151, 5.95, 8.313], [3.136, 3.356, 7.322], [7.134, 7.145, 14.213], [9.757, 3.975, 6.411], [8.4, 7.278, 10.925], [4.71, 3.02, 7.294], [3.779, 2.183, 11.24], [1.773, 4.298, 9.521], [0.182, 9.459, 6.373], [2.316, 7.725, 6.075], [6.136, 0.165, 8.042], [9.752, 8.157, 6.036], [8.655, 4.036, 7.599], [6.038, 0.501, 6.482], [2.338, 9.726, 10.847], [9.465, 2.635, 5.605], [1.423, 4.51, 11.116], [4.958, 1.707, 6.356], [1.26, 6.576, 5.656], [10.224, 6.617, 6.22], [3.738, 8.871, 11.044], [9.231, 5.897, 15.383], [5.17, 2.45, 10.401], [9.147, 0.217, 14.619], [5.891, 5.716, 7.324], [1.317, 1.88, 8.624], [0.708, 3.971, 7.128], [6.256, 10.357, 9.612], [10.377, 5.33, 16.57], [0.189, 0.71, 8.782], [9.818, 6.382, 7.792], [9.672, 8.066, 13.941], [0.458, 9.828, 7.949], [9.933, 0.17, 5.657], [6.297, 1.265, 10.481], [9.016, 1.282, 6.373], [0.57, 3.438, 11.892], [6.062, 6.858, 6.15], [0.092, 0.615, 10.388], [9.345, 1.273, 7.994], [4.539, 5.926, 8.216], [3.585, 7.543, 10.069], [2.402, 7.455, 7.685], [10.305, 8.724, 10.643], [9.585, 5.311, 5.482], [0.796, 9.882, 11.216], [2.938, 4.716, 11.794], [4.741, 8.423, 7.737], [0.524, 10.044, 12.812], [9.551, 9.659, 13.544], [5.104, 2.772, 8.838], [8.69, 8.858, 10.879], [5.697, 9.625, 5.66], [1.774, 3.389, 8.193], [0.579, 5.988, 11.22], [5.662, 4.224, 6.724], [10.264, 3.713, 16.398], [3.788, 7.325, 8.492], [7.681, 9.574, 9.834], [4.407, 4.462, 25.181], [7.907, 9.714, 25.199], [6.156, 1.798, 24.084], [7.907, 0.682, 23.807], [1.048, 4.785, 19.905], [6.21, 9.806, 21.334], [6.158, 8.42, 25.569], [4.408, 3.209, 23.596], [7.91, 8.464, 23.614], [8.004, 2.003, 19.965], [6.068, 6.008, 18.049], [6.154, 5.609, 25.614], [6.153, 0.363, 25.62], [7.918, 7.258, 19.956], [6.13, 2.063, 21.877], [2.658, 5.968, 20.506], [4.47, 8.695, 21.427], [6.07, 0.793, 19.833], [4.27, 7.3, 19.991], [4.407, 0.682, 23.799], [9.651, 5.952, 20.08], [0.896, 3.432, 21.47], [4.406, 9.716, 25.196], [0.906, 0.683, 23.8], [0.906, 4.463, 25.187], [7.851, 3.425, 21.427], [4.409, 8.461, 23.613], [6.088, 6.027, 19.983], [7.905, 4.462, 25.185], [9.673, 4.532, 21.606], [2.656, 0.366, 25.617], [9.754, 5.913, 17.971], [8.277, 9.949, 19.759], [4.206, 10.046, 19.796], [2.658, 7.052, 24.094], [9.653, 3.17, 25.56], [9.684, 2.045, 21.989], [0.921, 10.04, 19.893], [4.44, 3.404, 21.444], [0.896, 8.622, 21.495], [9.66, 8.422, 25.57], [7.927, 8.648, 21.4], [1.006, 7.274, 19.986], [0.925, 2.019, 19.957], [7.907, 5.937, 23.801], [9.656, 1.8, 24.088], [6.142, 7.348, 21.907], [9.658, 7.053, 24.095], [2.658, 5.61, 25.614], [2.648, 2.014, 21.965], [9.697, 9.813, 21.88], [9.689, 7.268, 21.869], [4.203, 4.773, 19.863], [2.658, 3.17, 25.552], [0.902, 3.21, 23.603], [9.658, 0.365, 25.621], [2.657, 1.799, 24.083], [7.906, 3.21, 23.599], [6.35, 0.752, 17.956], [9.656, 5.61, 25.615], [0.908, 5.935, 23.8], [2.655, 9.785, 21.815], [0.907, 8.46, 23.613], [9.698, 0.71, 20.464], [0.906, 9.717, 25.195], [6.157, 7.052, 24.093], [6.155, 3.168, 25.554], [2.643, 0.712, 20.422], [6.108, 4.568, 21.553], [2.632, 7.298, 22.023], [4.408, 5.935, 23.796], [2.657, 8.422, 25.567], [5.848, 6.445, 11.706], [7.705, 8.094, 17.463], [4.932, 5.749, 15.715], [1.86, 6.896, 13.691], [7.406, 3.73, 17.604], [8.861, 3.252, 14.199], [2.653, 4.528, 21.9], [8.932, 0.898, 17.26], [7.915, 4.778, 19.878], [8.965, 5.71, 12.792], [8.457, 9.665, 12.273], [4.296, 2.044, 19.905], [1.339, 5.924, 16.221], [2.374, 3.503, 17.874], [6.005, 9.848, 14.013], [8.718, 2.506, 10.79], [1.605, 2.192, 14.174], [2.079, 8.274, 17.796]]}, "structure_after_r2SCAN": {"cell_angstrom": [10.5, 10.5, 31.0], "elements": "Si O O O O O Si Si Si O O Si O O O O Si O Si O O Si Si O O O Si O O Si O O Si Si O Si O Si O O Si Si Si O O O O O Si O O O O O O O O O Si O O O Si O Si O Si O O O Si O Hf Hf Hf O O O O O O O O O O O O Hf Hf Hf O O Hf Hf Hf O Hf Hf O Hf Hf O O O O O Hf O O O Hf Hf O Hf O O O Hf O Hf O O O O O O O O Hf O O O O O O Hf Hf Hf O Hf O O O O Rb Rb Rb Rb Rb Rb O Rb O O O O O Rb Rb Rb Rb Rb", "tags": "111000101110100101011000000101000111100011001001010100101011011010010101222211222112211111121122212121211122111121112212211112222212212122211122111111111111111111", "positions_angstrom": [[9.453, 5.919, 11.26], [9.018, 4.994, 9.966], [4.92, 9.669, 10.26], [1.648, 9.165, 5.757], [3.771, 7.743, 5.379], [7.476, 1.032, 6.02], [4.066, 3.542, 12.186], [8.667, 5.42, 8.433], [8.898, 6.432, 14.169], [4.008, 8.492, 12.54], [5.555, 3.752, 11.32], [5.131, 8.196, 6.166], [4.225, 3.406, 13.725], [7.151, 5.95, 8.313], [3.136, 3.356, 7.322], [7.405, 6.802, 14.502], [9.757, 3.975, 6.411], [8.391, 7.152, 10.925], [4.71, 3.02, 7.294], [3.805, 2.169, 11.215], [1.804, 4.33, 9.484], [0.182, 9.459, 6.373], [2.316, 7.725, 6.075], [6.136, 0.165, 8.042], [9.752, 8.157, 6.036], [8.655, 4.036, 7.599], [6.038, 0.501, 6.482], [2.291, 9.645, 10.783], [9.465, 2.635, 5.605], [1.453, 4.489, 11.087], [4.958, 1.707, 6.356], [1.26, 6.576, 5.656], [10.224, 6.617, 6.22], [3.722, 8.849, 11.05], [9.775, 5.583, 15.209], [5.2, 2.431, 10.395], [9.133, -0.105, 14.63], [5.891, 5.716, 7.324], [1.317, 1.88, 8.624], [0.708, 3.971, 7.128], [6.225, 10.325, 9.618], [10.766, 4.76, 16.428], [0.189, 0.71, 8.782], [9.818, 6.382, 7.792], [9.788, 7.813, 13.781], [0.458, 9.828, 7.949], [9.933, 0.17, 5.657], [6.331, 1.251, 10.449], [9.016, 1.282, 6.373], [0.621, 3.358, 11.784], [6.062, 6.858, 6.15], [0.079, 0.575, 10.376], [9.345, 1.273, 7.994], [4.539, 5.926, 8.216], [3.613, 7.518, 10.066], [2.402, 7.455, 7.685], [10.237, 8.676, 10.513], [9.585, 5.311, 5.482], [0.749, 9.782, 11.154], [2.96, 4.698, 11.763], [4.741, 8.423, 7.737], [0.481, 9.888, 12.746], [9.544, 9.414, 13.493], [5.104, 2.772, 8.838], [8.637, 8.738, 10.843], [5.697, 9.625, 5.66], [1.774, 3.389, 8.193], [0.588, 5.944, 11.223], [5.662, 4.224, 6.724], [10.615, 3.19, 16.019], [3.788, 7.325, 8.492], [7.6, 9.456, 9.819], [4.698, 3.476, 25.016], [8.199, 8.728, 25.034], [6.448, 0.811, 23.919], [8.198, -0.304, 23.642], [1.317, 3.815, 19.74], [6.477, 8.832, 21.153], [6.45, 7.434, 25.403], [4.7, 2.223, 23.431], [8.202, 7.478, 23.448], [8.301, 1.04, 19.779], [6.43, 5.04, 17.939], [6.446, 4.623, 25.448], [6.445, -0.623, 25.455], [8.206, 6.291, 19.843], [6.424, 1.073, 21.659], [2.946, 4.989, 20.344], [4.744, 7.703, 21.27], [6.365, -0.178, 19.698], [4.551, 6.324, 19.803], [4.698, -0.305, 23.634], [9.961, 5.013, 19.983], [1.181, 2.464, 21.326], [4.698, 8.73, 25.031], [1.198, -0.303, 23.634], [1.198, 3.477, 25.021], [8.154, 2.448, 21.275], [4.701, 7.475, 23.447], [6.404, 5.053, 19.878], [8.197, 3.476, 25.019], [9.976, 3.575, 21.476], [2.948, -0.62, 25.452], [10.041, 5.124, 17.824], [8.549, 8.99, 19.621], [4.474, 9.056, 19.606], [2.95, 6.066, 23.928], [9.945, 2.184, 25.394], [9.968, 1.086, 21.814], [1.204, 9.073, 19.741], [4.724, 2.424, 21.279], [1.194, 7.646, 21.353], [9.951, 7.436, 25.404], [8.203, 7.684, 21.269], [1.318, 6.316, 19.826], [1.204, 1.05, 19.781], [8.199, 4.951, 23.636], [9.948, 0.814, 23.923], [6.415, 6.376, 21.726], [9.95, 6.067, 23.929], [2.95, 4.624, 25.449], [2.939, 1.051, 21.787], [9.986, 8.837, 21.737], [9.996, 6.301, 21.697], [4.474, 3.783, 19.674], [2.95, 2.184, 25.386], [1.194, 2.224, 23.437], [9.95, -0.621, 25.456], [2.948, 0.813, 23.917], [8.198, 2.224, 23.434], [6.618, -0.226, 17.76], [9.948, 4.624, 25.449], [1.2, 4.949, 23.635], [2.948, 8.82, 21.654], [1.199, 7.474, 23.447], [9.99, -0.274, 20.342], [1.198, 8.731, 25.03], [6.449, 6.066, 23.927], [6.447, 2.182, 25.388], [2.933, -0.258, 20.28], [6.394, 3.581, 21.387], [2.94, 6.331, 21.845], [4.7, 4.949, 23.63], [2.948, 7.436, 25.401], [5.872, 6.45, 12.246], [8.039, 7.136, 17.417], [4.628, 4.936, 16.167], [1.978, 6.683, 13.824], [7.834, 2.852, 17.49], [8.781, 2.928, 14.244], [2.941, 3.558, 21.731], [9.307, -0.048, 17.29], [8.24, 3.815, 19.746], [8.947, 5.476, 12.729], [8.428, 9.496, 12.254], [4.586, 1.057, 19.73], [1.763, 5.332, 16.209], [2.543, 2.485, 17.814], [6.234, 9.455, 15.236], [8.722, 2.482, 10.902], [1.701, 2.062, 14.065], [2.621, 7.53, 17.869]]}, "run_times": ["melt and quench of 2 cells with the learned potential PET-MAD, 64 runs (162 atoms): 3,650 to 7,437 s each on 4 vCPUs (AMD EPYC).", "r²SCAN relaxation, 106 runs (162 atoms): 187 to 972 s each on 16 vCPUs (AMD EPYC, Intel Xeon).", "HSE06 single point, 4 runs (162 atoms): 448 to 1,031 s each on 16 vCPUs (AMD EPYC, Intel Xeon).", "r²SCAN relaxation (162 atoms): 435 s on 16 vCPUs (AMD EPYC)."]}